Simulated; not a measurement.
{"formula": "V4Ru5Cu", "space_group": "P4/mmm", "property": "magnetocrystalline anisotropy and orbital moments", "method": {"name": "r²SCAN with spin–orbit coupling, in the projected form, by second variation, summed by tetrahedra", "program": "dft", "known_error": "On 20 ferromagnetic metals in our tests, given their measured structures and orders, it had the measured easy direction for 16 and the anisotropy constant within a factor of two for 10, but another order can reverse its sign. r²SCAN has no unique form for spins that can tilt. On 60 random magnets with small cells, in the DFT code but with smearing, older PAW data and coarser k-meshes, the spin–orbit part in its multicollinear form, which we trust less, differed from the projected form's by a median of 21%, and had the other sign for 6. In the projected form, second variation came within 10% of self-consistent runs for 56 of the 58 of those that had both."}, "notes": ["The anisotropy is for 0 K, and includes the dipolar energy. We haven't tested the orbital moments against measurements.", "An element's sites are numbered as they come in the structure.", "The remaining notes are on the crystal's structure and ground state.", "r²SCAN can give a metal moments that are too large, or that the real one lacks, and can choose the wrong order."], "caution": "Some of these results are doubtful; see the notes after them.", "structure": {"cell": {"a": 3.002, "c": 14.683}, "sites": [["V", "2g", 0, 0, 0.1032], ["V", "2g", 0, 0, 0.312], ["Ru", "1c", 0.5, 0.5, 0], ["Ru", "2h", 0.5, 0.5, 0.2018], ["Ru", "2h", 0.5, 0.5, 0.3975], ["Cu", "1b", 0, 0, 0.5]], "relaxed_in": "r²SCAN", "starting_structure": "a calculated one from the Open Quantum Materials Database"}, "values": {"anisotropy_constant_MJ_per_m3": -0.019, "anisotropy_energy_meV_per_magnetic_atom": -0.0077, "easy_plane_at_right_angles_to": "c", "direction_is_clear_of_the_k_point_error": false, "spin_magnetisation_T": 0.1, "orbital_moments_μB": {"spins along c": {"V2": -0.002, "Ru1": 0.007, "Ru2": 0.009, "Ru3": 0.004}, "spins along a": {"V2": -0.003, "Ru1": 0.007, "Ru2": 0.008, "Ru3": 0.005}}}, "ground_state": {"method": "r²SCAN", "program": "dft", "energy_above_hull_meV_per_atom": 33, "magnetic_order": "ferromagnetic", "kind_of_order_is_decided_in_this_method": false}, "notes_on_the_results": {"notes": ["Spin–orbit coupling is added to the collinear state by second variation. In r²SCAN the spin moments within atomic spheres are V1 0.57, V2 0.18, Ru1 −0.04, Ru2 −0.13, Ru3 −0.09 μB.", "The spins come out lying in the plane at right angles to c. Along c they cost 0.0077 meV per magnetic atom more, so K = −0.0187 MJ/m³, to within about 0.0165 from the k-points and how they are summed. K is too near its error, so which direction is easier isn't settled.", "In meV per magnetic atom, the energy along a less that along c is made of −0.0011 from spin–orbit coupling in second variation with smearing, −0.0046 from removing the smearing and −0.0019 from the dipolar fields between the atoms (without a sample's shape). Half the change in each element's spin–orbit energy is V −0.0141, Ru +0.0145, Cu +0.0004. That splits what two elements cause together equally between them, and would add up to the first part if second order were exact. The shares leave out what removing the smearing adds, so they are at best a rough guide to which element causes the anisotropy.", "Orbital moments are means over a site's atoms, projected on orthogonalised (Löwdin) atomic orbitals, in second variation, and positive where parallel to the atom's spin.", "The anisotropy field 2|K|/M would be 0.46 T, but no field, magnetic hardness or energy product is given as a value, since K's sign isn't settled.", "The elements' parts nearly cancel, so second variation may be far off a self-consistent result.", "The dipolar part is summed over the spin density of the run without spin–orbit coupling. It leaves out each atom's field on itself, taking an atom to be all the points that lie nearest to it.", "In its projected form, r²SCAN sees the spin density only along the direction that is being tested, so a tilt of the spins away from that direction has no exchange field.", "By the DFT code's own check, second variation's spin–orbit part may be off even in sign, through terms of higher order in the coupling or too coarse a k-mesh.", "The finest k-mesh has 2,304 points. The directions' energies are summed on it by tetrahedra, which have no smearing but converge more slowly with the k-mesh. The density, the spin and orbital moments and the elements' shares have a Gaussian smearing of 0.1 eV. The PAW data and the cutoff, of 495 eV, are the defaults of the DFT code.", "The remaining notes are on the crystal's structure and ground state.", "The magnetic order is undecided, since the lowest states are too close to rank with confidence."]}, "run_times": {"this_property": ["r²SCAN single point (10 atoms, 288 k-points, spin-polarised): 23 s on 4 vCPUs (Intel Xeon).", "NumPy and SciPy, dipolar sum over the spin density: 4 s on 4 vCPUs (Intel Xeon).", "r²SCAN single point with force-theorem magnetic anisotropy, continued from the converged state (10 atoms, 288 k-points, 2,304-point k-mesh for the non-self-consistent bands, spin-polarised): 2.6 min on 4 vCPUs (Intel Xeon).", "Together these used 12 vCPU-minutes."]}}